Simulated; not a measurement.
{"material": "amorphous Sb₄₈Te₅₂", "family": "infrared chalcogenide glasses", "design": {"base": "Sb", "second": "Te", "second_percent": 52, "third": null, "third_percent": 0, "fourth": null, "fourth_percent": 0}, "nominal_atomic_percent": {"Sb": 48.0, "Te": 52.0}, "method": "A learned potential (a NEP) cooled 6 melts of about 100 atoms (starting temperature 1200 K) at 2.1 to 6.3 K/ps, under 0.3 GPa, and another, PET-MAD, annealed them. r²SCAN+rVV10 then relaxed each glass's atoms and volume at 0 K. The melts were cooled under a load, which was chosen to bring six trial glasses near their measured densities. So fast a quench leaves more disorder than a real glass has, and the composition may really crystallise or unmix. The cells were relaxed in r²SCAN+rVV10 at one k-point, without spin, first by VASP and then more tightly by our DFT code, which moved a cell's atoms by up to 1.29 Å. The density, the neighbours, the spectrum and HSE06's levels are our DFT code's, of the cells as it left them. The moduli, the formation energy and any dielectric constant are VASP's, of the cells as VASP had left them. A cell counts as relaxed if no force is over 0.15 eV/Å. A learned potential proposes how the ions follow a strain or a field, and directions in which it slides are pinned. That can leave one cell's modulus a fifth too high. The moduli are Voigt's averages, an upper bound. Neighbours are counted within 0.4 Å of the sum of their covalent radii but not across four-membered rings, and their means are over the atoms. The mean bond length averages each kind of bond's median. The formation energy is from the elements' crystals and molecules, whose runs had their own cutoff and k-meshes, with no correction. The electrons' responses are plain r²SCAN's. The spectrum is our DFT code's, of independent electrons on a 2×2×2 mesh, with the empty bands raised by HSE06's shift. Tauc's line is fitted where α is 100,000 to 400,000 per cm. The index is at 1550 nm, from that spectrum alone. The index leaves out the defects' absorption, below the Tauc gap or under 0.25 eV in r²SCAN. A nearly gapless cell's index can be a fifth from the others'. In plain r²SCAN the mean gap of the cells is 0.43 eV at Γ, but 0.27 eV on the spectrum's mesh, so a gap at Γ can overstate a cell's band gap.", "check_against_measurements": {"summary": "Against measurements on chalcogenide films and glasses, this method's mean error, and its root-mean-square error in a change, were: density 3% low and 4% (32 cases, and 1 with no value); Young's modulus 14% low and 20% (32 cases); index 7% high and 11% (18 cases); dielectric constant κ 4% high and 24% (8 cases, and 2 with no value); Tauc gap 22% low and 29% (27 cases). Over amorphous materials of all sorts, they were 1% high and 2% for 50 bond lengths, and 1% high and 13% for 53 coordination numbers. Between like materials the Tauc gap did no better than predicting no change. There were too few cases to judge dielectric constant κ. No formation energy or thermal conductivity was compared. The check didn't have our DFT code's relaxation, spectra and levels, so the errors with those are untested.", "properties": {"density": {"bar": "met", "least_change_taken_as_resolved": "10%"}, "Young's modulus": {"bar": "missed, with an error in a change of 20%, against a bar of 13% and 44% for predicting no change", "least_change_taken_as_resolved": "22%"}, "refractive index": {"bar": "missed, with an error in a change of 11%, against a bar of 3.5% and 22% for predicting no change", "least_change_taken_as_resolved": "13%"}, "mean bond length": {"bar": "missed, with an error in a change of 2.7% among films, against a bar of 2% and 22% for predicting no change", "least_change_taken_as_resolved": "4%"}, "mean coordination number": {"bar": "missed, with an error in a change of 13% (15% among films), against a bar of 10% and 69% for predicting no change", "least_change_taken_as_resolved": "17%"}}, "failed": {"Tauc gap, between like materials": "an error in a change of 29%, against a bar of 9% and 24% for predicting no change"}}, "caution": "Some of these results are doubtful; see the notes after them.", "density_g_per_cm3": {"mean": 5.865, "standard_error": 0.035, "cells": 5}, "youngs_modulus_gpa": null, "refractive_index": null, "tauc_gap_ev": {"mean": 0.583, "standard_error": 0.054, "cells": 5}, "mean_coordination": {"mean": 2.728, "standard_error": 0.04, "cells": 5}, "mean_bond_length_angstrom": {"mean": 2.891, "standard_error": 0.005, "cells": 5}, "formation_energy_ev_per_atom": {"mean": 0.025, "standard_error": 0.002, "cells": 5}, "reuss_lower_bound_on_youngs_modulus_gpa": null, "neighbours": {"Sb": {"Sb": {"number": 0.958, "median_distance_angstrom": 2.924}, "Te": {"number": 2.321, "median_distance_angstrom": 2.884}}, "Te": {"Sb": {"number": 2.142, "median_distance_angstrom": 2.884}, "Te": {"number": 0.077, "median_distance_angstrom": 2.897}}}, "spectrum": {"note": "Near and below the gap it includes the defect states that so fast a quench leaves. There one cell's transition can dominate, and so coarse a mesh can exaggerate it.", "photon_energy_ev": [0.1, 0.6, 1.1, 1.6, 2.1, 2.6, 3.1, 3.6], "epsilon_2": [0.0, 4.355, 11.23, 19.288, 23.697, 23.316, 19.59, 15.532]}, "each_cells_hse06_gap_between_levels_at_gamma_ev": [0.517, 0.704, 0.695, 0.704, 0.473], "hse06_shift_of_the_spectrum_ev": 0.235, "each_cells_refractive_index": [null, 4.914, 5.637, 4.979, 4.864], "notes_on_the_results": {"why_null": "Values of refractive_index and each_cells_refractive_index that aren't known to be sound are left out. Values of youngs_modulus_gpa and reuss_lower_bound_on_youngs_modulus_gpa that aren't known to be sound are left out.", "remarks": ["5 of the 6 melts showed Bragg peaks at first, and ended amorphous only when cooled again, faster.", "1 of the 6 melts ended with crystallites or stacked layers, and is left out.", "Cell 1 gave no response to a field. As VASP had left it, its gap in r²SCAN is under 0.25 eV on the spectrum's finer mesh, which is too narrow for a finite field, and its response is left out.", "Cell 2 gave no response to a field. As VASP had left it, its gap in r²SCAN is under 0.25 eV on the spectrum's finer mesh, which is too narrow for a finite field, and its response is left out.", "Cell 3 gave no response to a field. The electrons didn't reach self-consistency.", "HSE06's highest filled and lowest empty levels at Γ may be a defect's.", "HSE06's shift is how much further apart it puts the six levels on each side of the gap, on average, than r²SCAN does.", "Tauc's line is fitted to the cells' mean r²SCAN spectrum of independent electrons, raised by HSE06's shift, where α is 100,000 to 400,000 cm⁻¹.", "The cells that have a spectrum have a mean density of 5.865 g/cm³."]}, "run_times": ["melt and quench on a learned NEP in LAMMPS, and an anneal on PET-MAD-S 1.6, 6 runs (100 atoms): 1,393 to 1,902 s each on 4 vCPUs (AMD EPYC).", "r²SCAN+rVV10 relaxation in our DFT code, 5 runs (100 atoms): 92 to 424 s each on 8 vCPUs (AMD EPYC).", "r²SCAN optical spectrum and HSE06 levels in our DFT code, 5 runs (100 atoms): 138 to 395 s each on 16 vCPUs (AMD EPYC, Intel Xeon)."]}